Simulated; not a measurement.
{"material": "amorphous SiO₂/largely crystalline HfO₂ with an oxide layer of 50% Ba and 50% La, at 3.6×10¹⁴ cations/cm²", "family": "thinner and thicker dipole layers between amorphous silica and largely crystalline hafnia", "design": {"dopant": "La", "codopant": "Ba", "share": 50, "cations": 4}, "added_cations_1e14_per_cm2": {"Ba": 1.81, "La": 1.81}, "method": "Learned potentials made this structure. NEP89 quenched the two films, and PET-MAD relaxed them, and then, with every mass set to 25 u, melted the middle of the stack at 5000 K, held it at 3200 K for 4.5 ps, cooled it to 1400 K in 9 ps and then to 100 K, and relaxed it. r²SCAN at 500 eV (PAW, Γ point, dipole correction) then relaxed it for up to 12 steps, towards 0.12 eV/Å. Atoms tagged 0 stayed where the potentials put them, and those tagged 2 moved as one body. The undoped stacks' and crystalline oxides' values were calculated beforehand in the DFT code, with the same PAW files. A threshold shift is the vacuum step of a blank, which is the same stack with a layer of HfO₂, less this stack's. The blank's layer has as many cations as this one. What HSE06 adds to the blank is taken from a blank with eight. No cell was tested for whether bonds still join the silica to the hafnia.", "check_against_measurements": "At this dose the method failed its check. With La, Al and Y, mean shifts from the blank were 0.165 V off, where predicting no shift gives 0.166, though the three came out in the measured order. From the stack with no layer, which wasn't the check's zero, they were 0.05 V off. The measured values were interpolated or scaled from other doses, and the other elements and quantities are unchecked at this one. No measured shift was compared for Ba. Measured with La alone, in other stacks: −55 mV for each 10¹⁴/cm² (Suarez-Segovia et al., IEEE Electron Device Letters), and −0.35 V from a cap of unknown dose (Sato et al., VLSI Symposium 2008).", "limits": "There is no silicon channel, gate metal or fixed charge, and the layer was put at the interface by hand. The potentials have no explicit long-range electrostatics. PET-MAD's energies favour large dipoles more than r²SCAN's do, so it probably exaggerates differences between layers. The slab's free faces can set its gap. The melt's height is fixed by an assumed volume for each oxide, which the added thickness mostly repeats.", "note": "This is one small glass. Its step scatters from glass to glass by 0.6 to 1.2 V, depending on the layer, so only the mean of many is a prediction. A state's shares are as the DFT code divides it among the atoms, and another division would give other shares.", "zero_of_the_shifts": "The blank only adds HfO₂ to HfO₂, which should shift nothing, yet its vacuum step lies 0.21 ± 0.05 V from that of the stack with no layer, for an unknown cause. So the zero of these shifts is unsure by about that much, and those from the blank were mostly more negative than the measured ones.", "threshold_shift_of_all_cells_V": {"mean": -0.642, "standard_error": 0.069, "cells": 128, "mean_from_the_stack_with_no_layer": -0.429}, "r2SCAN": {"vacuum_step_hafnia_less_silica_eV": 0.565, "slab_gap_eV": 3.268, "highest_filled_state_shares": {"O": 0.96, "Si": 0.0, "Hf": 0.04, "Ba": 0.0, "La": 0.0}, "lowest_empty_state_shares": {"O": 0.5, "Si": 0.21, "Hf": 0.0, "Ba": 0.0, "La": 0.29}, "threshold_shift_V": -0.857, "largest_force_left_eV_per_angstrom": 0.07, "dopants": {"Ba": {"effective_coordination_number": 5.02, "oxygen_bond_angstrom": 2.701, "share_of_its_oxygens_on_Si": 0.0, "share_of_its_oxygens_on_Hf": 1.0}, "La": {"effective_coordination_number": 2.7, "oxygen_bond_angstrom": 2.172, "share_of_its_oxygens_on_Si": 0.67, "share_of_its_oxygens_on_Hf": 0.67}}, "Si_O_Si_bridges": 43, "oxygens_on_one_Si": 10, "O_O_bonds": 0}, "structure_from_the_learned_potentials": {"cell_angstrom": [10.5, 10.5, 28.0], "elements": "O O O O Si O O Si O Si O Si O O O O O Si Si O O Si Si Si O Si O O O Si O O O Si Si O O O Si O Si O O Si O Si O O Si O O O O O Si O O O O O O Si O Si Si O O O Si O O Si O O Hf O O O O O Hf O Hf Hf O O O Hf Hf O Hf Hf O O Hf Hf O O O O O O O O O Hf O O Hf Hf O O O O O O O Hf O O O Hf Hf Hf O Hf Hf O O O Hf O O O Hf O O O Hf O Hf O Hf O O O O Ba O O La Ba La", "tags": "111010101100111010101010011111110101000001110000000000011001110011110001112212122212112122222111111122121221212212112121112111222212211221112122111111111", "positions_angstrom": [[6.039, 7.239, 16.58], [7.645, 8.43, 9.603], [9.874, 2.31, 11.983], [5.884, 2.443, 5.555], [9.744, 9.573, 15.377], [0.564, 1.267, 5.47], [0.657, 1.714, 9.877], [8.22, 1.629, 8.355], [8.881, 6.184, 9.536], [3.312, 3.563, 10.57], [4.979, 0.571, 7.32], [3.121, 4.092, 7.738], [8.504, 0.062, 11.184], [0.443, 8.584, 10.025], [1.725, 8.696, 12.315], [8.508, 2.124, 5.315], [9.524, 8.405, 12.261], [9.2, 8.319, 5.932], [1.444, 7.825, 8.985], [8.0, 7.351, 5.326], [6.043, 0.071, 10.29], [5.835, 0.018, 8.573], [7.327, 9.529, 10.76], [1.862, 1.843, 8.832], [3.276, 1.653, 5.686], [4.433, 7.713, 9.133], [0.991, 6.256, 8.981], [3.257, 4.618, 9.29], [1.884, 3.476, 11.446], [0.428, 8.068, 11.608], [8.266, 2.165, 9.88], [0.343, 6.413, 11.467], [7.012, 6.582, 7.603], [10.369, 5.757, 10.048], [3.934, 6.487, 6.224], [2.909, 8.155, 9.665], [9.583, 1.3, 7.552], [5.411, 6.386, 5.53], [4.66, 1.943, 6.504], [0.157, 7.94, 5.283], [6.974, 6.236, 6.002], [8.485, 9.486, 14.329], [5.246, 2.494, 14.049], [0.434, 2.939, 10.94], [1.915, 0.639, 7.74], [9.534, 1.0, 5.948], [1.792, 3.168, 7.869], [2.84, 7.321, 5.365], [8.152, 7.243, 8.563], [7.395, 0.229, 8.167], [2.162, 9.77, 5.479], [4.149, 7.168, 7.666], [7.429, 4.682, 5.683], [3.195, 5.057, 6.45], [1.643, 8.293, 5.862], [7.327, 2.116, 12.478], [5.131, 7.035, 10.373], [9.048, 9.944, 5.681], [7.467, 2.858, 7.597], [10.259, 4.173, 10.165], [7.228, 4.346, 13.868], [8.451, 1.672, 11.438], [4.41, 3.12, 7.594], [1.981, 0.748, 6.095], [6.848, 2.745, 13.965], [3.194, 1.995, 9.841], [5.126, 9.095, 8.668], [4.537, 3.899, 11.482], [7.337, 3.072, 5.989], [9.196, 7.953, 7.535], [1.437, 8.235, 7.459], [8.21, 8.376, 13.201], [5.137, 2.27, 17.05], [7.638, 3.028, 18.557], [2.203, 0.494, 22.289], [0.451, 6.892, 22.714], [9.742, 3.277, 16.881], [2.207, 9.74, 20.705], [5.809, 4.608, 16.231], [5.704, 9.748, 20.702], [9.202, 0.495, 22.287], [5.704, 7.221, 20.902], [9.098, 9.536, 18.545], [5.703, 0.498, 22.286], [7.09, 5.49, 18.655], [7.921, 6.919, 13.782], [5.703, 1.971, 20.896], [7.161, 5.884, 15.45], [7.454, 8.334, 21.185], [7.454, 4.452, 22.659], [5.703, 5.747, 22.29], [0.455, 3.08, 21.187], [3.955, 4.451, 22.662], [2.146, 2.828, 17.299], [9.06, 4.514, 18.316], [2.297, 4.4, 18.547], [4.352, 5.605, 18.07], [4.058, 8.181, 19.044], [5.275, 6.312, 14.246], [7.569, 0.232, 17.872], [0.454, 4.45, 22.659], [9.204, 7.216, 20.893], [10.039, 0.665, 15.647], [7.457, 6.894, 22.712], [8.798, 5.648, 16.582], [7.454, 3.084, 21.185], [2.204, 7.213, 20.899], [0.6, 8.898, 14.833], [3.952, 8.332, 21.189], [8.53, 1.687, 16.915], [7.454, 9.702, 22.66], [0.452, 9.7, 22.656], [7.399, 8.327, 19.084], [2.204, 1.963, 20.898], [3.978, 3.276, 19.145], [10.108, 0.777, 18.162], [3.951, 6.893, 22.717], [5.667, 3.938, 18.17], [9.205, 1.966, 20.898], [9.361, 8.793, 16.721], [0.392, 8.403, 19.05], [2.217, 8.142, 18.163], [3.953, 3.084, 21.187], [3.92, 2.587, 15.54], [0.411, 3.932, 19.088], [1.254, 1.108, 16.895], [2.203, 5.744, 22.291], [5.703, 4.499, 20.704], [3.953, 1.643, 22.713], [3.955, 9.701, 22.662], [4.07, 6.139, 15.834], [7.452, 1.645, 22.711], [9.201, 9.744, 20.702], [3.277, 8.074, 16.327], [5.899, 7.064, 18.537], [9.204, 4.493, 20.701], [0.453, 1.641, 22.717], [2.214, 10.096, 17.658], [2.516, 8.584, 14.49], [3.131, 4.404, 15.481], [9.203, 5.746, 22.285], [1.786, 6.136, 17.599], [0.454, 8.329, 21.184], [2.206, 4.492, 20.706], [2.57, 6.677, 14.333], [7.599, 2.043, 15.198], [6.958, 8.749, 12.151], [0.574, 5.157, 15.189], [2.589, 1.128, 15.301], [3.991, 9.488, 13.434], [5.828, 5.666, 12.25], [5.014, 0.176, 18.4], [3.628, 9.927, 11.518]]}, "structure_after_r2SCAN": {"cell_angstrom": [10.5, 10.5, 28.0], "elements": "O O O O Si O O Si O Si O Si O O O O O Si Si O O Si Si Si O Si O O O Si O O O Si Si O O O Si O Si O O Si O Si O O Si O O O O O Si O O O O O O Si O Si Si O O O Si O O Si O O Hf O O O O O Hf O Hf Hf O O O Hf Hf O Hf Hf O O Hf Hf O O O O O O O O O Hf O O Hf Hf O O O O O O O Hf O O O Hf Hf Hf O Hf Hf O O O Hf O O O Hf O O O Hf O Hf O Hf O O O O Ba O O La Ba La", "tags": "111010101100111010101010011111110101000001110000000000011001110011110001112212122212112122222111111122121221212212112121112111222212211221112122111111111", "positions_angstrom": [[5.708, 7.037, 16.437], [7.63, 8.416, 9.576], [9.813, 2.285, 11.96], [5.884, 2.443, 5.555], [9.453, 9.396, 15.254], [0.564, 1.267, 5.47], [0.633, 1.704, 9.847], [8.22, 1.629, 8.355], [8.9, 6.168, 9.499], [3.287, 3.513, 10.56], [4.979, 0.571, 7.32], [3.121, 4.092, 7.738], [8.478, 0.019, 11.134], [0.382, 8.572, 9.997], [1.582, 8.755, 12.309], [8.508, 2.124, 5.315], [9.356, 8.285, 12.162], [9.2, 8.319, 5.932], [1.434, 7.848, 8.994], [8.0, 7.351, 5.326], [6.004, 0.062, 10.262], [5.835, 0.018, 8.573], [7.28, 9.512, 10.72], [1.862, 1.843, 8.832], [3.276, 1.653, 5.686], [4.409, 7.767, 9.114], [1.022, 6.263, 8.979], [3.242, 4.599, 9.296], [1.86, 3.416, 11.439], [0.327, 8.068, 11.584], [8.251, 2.163, 9.871], [0.34, 6.411, 11.449], [7.012, 6.582, 7.603], [10.388, 5.751, 10.031], [3.934, 6.487, 6.224], [2.898, 8.249, 9.635], [9.583, 1.3, 7.552], [5.411, 6.386, 5.53], [4.66, 1.943, 6.504], [0.157, 7.94, 5.283], [6.974, 6.236, 6.002], [8.205, 9.344, 14.202], [4.962, 2.22, 13.862], [0.396, 2.908, 10.927], [1.915, 0.639, 7.74], [9.534, 1.0, 5.948], [1.792, 3.168, 7.869], [2.84, 7.321, 5.365], [8.152, 7.243, 8.563], [7.395, 0.229, 8.167], [2.162, 9.77, 5.479], [4.149, 7.168, 7.666], [7.429, 4.682, 5.683], [3.195, 5.057, 6.45], [1.643, 8.293, 5.862], [7.187, 1.985, 12.383], [5.081, 7.048, 10.333], [9.048, 9.944, 5.681], [7.467, 2.858, 7.597], [10.264, 4.166, 10.154], [6.95, 4.157, 13.77], [8.394, 1.623, 11.418], [4.41, 3.12, 7.594], [1.981, 0.748, 6.095], [6.559, 2.561, 13.841], [3.19, 1.973, 9.812], [5.194, 9.065, 8.582], [4.546, 3.786, 11.432], [7.337, 3.072, 5.989], [9.196, 7.953, 7.535], [1.437, 8.235, 7.459], [8.023, 8.221, 13.088], [4.754, 2.063, 16.846], [7.283, 2.809, 18.367], [1.832, 0.27, 22.096], [0.08, 6.669, 22.52], [9.371, 3.121, 16.699], [1.836, 9.517, 20.512], [5.54, 4.409, 16.073], [5.333, 9.524, 20.509], [8.831, 0.271, 22.094], [5.333, 6.997, 20.709], [8.737, 9.323, 18.38], [5.332, 0.274, 22.093], [6.729, 5.263, 18.497], [7.704, 6.748, 13.617], [5.332, 1.747, 20.703], [6.86, 5.715, 15.344], [7.083, 8.111, 20.992], [7.083, 4.229, 22.466], [5.332, 5.524, 22.097], [0.084, 2.856, 20.994], [3.584, 4.228, 22.469], [1.8, 2.668, 17.015], [8.703, 4.318, 18.165], [1.944, 4.177, 18.368], [4.005, 5.371, 17.861], [3.702, 7.945, 18.879], [5.04, 6.156, 14.091], [7.229, 0.034, 17.703], [0.082, 4.226, 22.466], [8.833, 6.992, 20.7], [9.752, 0.488, 15.476], [7.086, 6.671, 22.519], [8.489, 5.519, 16.474], [7.083, 2.861, 20.992], [1.832, 6.99, 20.706], [0.294, 8.673, 14.737], [3.581, 8.109, 20.996], [8.199, 1.506, 16.785], [7.083, 9.479, 22.467], [0.081, 9.476, 22.463], [7.034, 8.11, 18.883], [1.832, 1.74, 20.705], [3.6, 3.051, 18.944], [9.769, 0.569, 17.978], [3.58, 6.669, 22.524], [5.31, 3.707, 17.994], [8.834, 1.743, 20.705], [9.002, 8.597, 16.556], [0.015, 8.183, 18.867], [1.858, 7.923, 18.037], [3.582, 2.86, 20.994], [3.567, 2.364, 15.331], [0.063, 3.688, 18.892], [0.919, 0.91, 16.731], [1.832, 5.52, 22.098], [5.332, 4.275, 20.511], [3.582, 1.42, 22.52], [3.584, 9.478, 22.469], [3.78, 5.95, 15.64], [7.081, 1.421, 22.518], [8.83, 9.52, 20.509], [3.0, 7.869, 16.259], [5.535, 6.828, 18.395], [8.833, 4.269, 20.508], [0.082, 1.418, 22.524], [1.847, 9.872, 17.468], [2.253, 8.493, 14.486], [2.87, 4.212, 15.213], [8.832, 5.522, 22.092], [1.432, 5.928, 17.438], [0.083, 8.106, 20.991], [1.835, 4.268, 20.513], [2.308, 6.596, 14.218], [7.278, 1.823, 15.061], [6.807, 8.704, 12.05], [0.264, 5.041, 15.119], [2.262, 0.851, 15.1], [3.896, 9.288, 13.556], [5.782, 5.606, 12.127], [4.716, -0.12, 18.128], [3.661, 9.929, 11.705]]}, "run_times": ["melt and quench of 2 cells with the learned potential PET-MAD, 64 runs (153 atoms): 1,863 to 4,908 s each on 4 vCPUs (AMD EPYC, Intel Xeon).", "r²SCAN relaxation, 128 runs (153 atoms): 119 to 816 s each on 16 vCPUs (AMD EPYC, Intel Xeon).", "HSE06 single point, 4 runs (153 atoms): 329 to 444 s each on 16 vCPUs (AMD EPYC)."]}